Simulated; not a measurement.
{"formula": "Ba2PdNbO6", "space_group": "Fm-3m", "property": "plasma frequency and Fermi velocity", "method": {"name": "r²SCAN", "program": "The DFT code and BoltzTraP2 26.3.1", "known_error": "In our tests on 28 metals, its plasma frequencies missed the measured ones by 13% in the median and were mostly too high, most of all in the magnets Fe and FeSn, at 1.7 and 2.6 times the measured."}, "notes": ["BoltzTraP2 interpolated the bands from 90 irreducible k-points. The sums over the Fermi surface are at 300 K, without spin–orbit coupling. The plasma frequency is Drude's, unscreened. All electrons are taken to have one mean free path λ, which isn't calculated. Correlations that make electrons heavier are left out.", "These are the figures of the magnetic order that is given, and can change much with that order.", "The remaining notes are on the crystal's structure and ground state.", "Without a U, r²SCAN can turn an insulating oxide or halide with moments into a metal.", "r²SCAN can give a metal moments that are too large, or that the real one lacks, and can choose the wrong order."], "caution": "The crystal's structure or ground state is in some doubt; see the notes after the results.", "values": {"plasma_frequency_eV": 2.67, "rms_fermi_velocity_1e5_m_per_s": 5.48, "resistivity_times_mean_free_path_1e-16_ohm_m2": 38.1}, "structure": {"cell": {"a": 8.189}, "sites": [["Ba", "8c", 0.25, 0.25, 0.25], ["Pd", "4a", 0, 0, 0], ["Nb", "4b", 0.5, 0.5, 0.5], ["O", "24e", 0.2576, 0, 0]], "relaxed_in": "r²SCAN", "starting_structure": "a calculated one from the Alexandria database"}, "ground_state": {"method": "r²SCAN", "program": "dft", "energy_above_hull_meV_per_atom": 45, "magnetic_order": "antiferromagnetic"}, "notes_on_the_results": {"notes": ["On their own k-mesh, these sums have 0.12 states per eV and atom at the Fermi level.", "The remaining notes are on the crystal's structure and ground state.", "The Pd ions lie on a symmetry axis and, by a rough count from the net moment, may have their d level partly filled, and no run started from a Jahn–Teller distortion that alternates from ion to ion. So r²SCAN could have missed a gap that needs such a distortion, or an order of the orbitals or charges."]}, "run_times": {"this_property": ["r²SCAN single point with band energies, 3 runs (20 atoms, 432 k-points, spin-polarised): from 24 s (bands at 39 k-points) to 83 s (bands at 320 k-points) on 16 vCPUs, summing to 2.4 min.", "BoltzTraP2, band interpolation and Boltzmann transport, 2 runs (20 atoms, 8 bands): 3 s (39 irreducible k-points) and 3 s (90 irreducible k-points) on 4 vCPUs (Intel Xeon).", "Together these used 38 vCPU-minutes."]}}